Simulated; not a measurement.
{"formula": "CaZn2Ga3", "space_group": "Immm", "property": "orbital make-up of the electronic states", "method": {"name": "r²SCAN, with Löwdin's projections of the states", "program": "our DFT code", "known_error": "In our tests on 61 crystals, our DFT code and VASP agreed within 0.05 eV on a centre and 1 point on a share nine times in ten, but another choice of orbitals often changes a share by 10 to 60% of itself, and typically moves a centre by 0.1 eV, or by 0.3 for an early metal's d and 0.7 for a metal's p."}, "notes": ["Our DFT code projects the states on free atoms' orbitals, made orthogonal by Löwdin's method, and our own script averages over energy, so counts and shares are approximate.", "A shell's centre is the mean energy of the middle 80% of its filled states, over all its element's atoms, and its marks are the means around their 10% and 90% points. Its count includes its share of the bonds, so a formally empty shell has one too.", "In our tests against measurement (in arXiv:1505.05245 and arXiv:2007.11150), r²SCAN put the d states of Zn and Cd 1.6 to 3.2 eV too high.", "Energies are from the Fermi level, and states are counted down to −17 eV. A shell may have gaps between its marks, so its centre is a mean and needn't be a level. Weight in a distant band can pull a mark far out, and the centre too.", "Densities of states are of both spins, and are converged to about 5%, except beside narrow peaks and in dips. Those at the Fermi level are averaged over about 0.1 eV, so beside a steep edge they take in its tail.", "The rest of the states lies in shells that aren't named, such as most elements' outer s, or in no orbital, as between the atoms. Most metals' empty p shells aren't projected on, so their neighbours' counts and shares take in part of that weight.", "The empty d shell of Ca is projected on for the shares, and not for the counts.", "The d shell of Ca is wide enough to take in part of the neighbours' states, so its weight at the Fermi level can be too high."], "structure": {"cell": {"a": 4.371, "b": 7.476, "c": 13.703}, "sites": [["Ca", "4i", 0, 0, 0.3663], ["Zn", "4g", 0, 0.3361, 0], ["Zn", "4j", 0.5, 0, 0.1911], ["Ga", "4h", 0, 0.3372, 0.5], ["Ga", "8l", 0, 0.1967, 0.1687]], "relaxed_in": "r²SCAN", "starting_structure": "a calculated one from the Alexandria database"}, "values": {"filled_shells": {"Zn 3d": {"electrons_per_atom": 9.9, "centre_eV": -7.76, "lower_mark_eV": -8.1, "upper_mark_eV": -7.3}, "Ga 4s": {"electrons_per_atom": 1.4, "centre_eV": -6.16, "lower_mark_eV": -9.4, "upper_mark_eV": -1.9}, "Ga 4p": {"electrons_per_atom": 2.6, "centre_eV": -3.23, "lower_mark_eV": -7.8, "upper_mark_eV": -0.7}}, "states_at_the_fermi_level_per_eV_per_atom": 0.34, "mean_states_per_eV_per_atom_in_ranges_from_the_fermi_level": {"−1.5 to 0 eV": 0.34, "−0.3 to 0 eV": 0.28, "0 to 0.3 eV": 0.31, "0 to 1.5 eV": 0.35}, "shares_at_the_fermi_level_percent": {"Ga 4p": 52, "Ca 3d": 17, "Ga 4s": 14, "Zn 3d": 1, "the rest": 15}, "states_at_the_fermi_level_per_eV_per_atom_of_its_element": {"Ca 3d": 0.34, "Zn 3d": 0.014, "Ga 4s": 0.095, "Ga 4p": 0.35}}, "ground_state": {"method": "r²SCAN", "program": "our DFT code", "energy_above_hull_meV_per_atom": 128, "magnetic_order": "none"}, "notes_on_the_results": {"notes": ["Within 1.5 eV of the Fermi level the density of states, per eV and atom and averaged over about 0.1 eV, is highest (0.44) at +1.30 eV. Within 1.5 eV of the Fermi level it is lowest (0.26) at −0.30 eV."]}, "run_times": {"this_property": ["Our DFT code, r²SCAN single point with density of states, 2 runs (12 atoms, 9×9×9 k-mesh, 16×16×16 k-mesh for the density of states): 89 s to 1.8 min each on 16 vCPUs (Intel Xeon).", "Of these, the runs added for the analysis of the shells (methods run: r²SCAN) used 29 vCPU-minutes.", "Of these, the runs added for the analysis of the Fermi level (methods run: r²SCAN) used 24 vCPU-minutes.", "A calculation may also rest on runs that weren't added for it."]}}